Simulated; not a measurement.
{"property": "migration barrier of a dopant or an impurity", "host": "BN", "host_structure": "hexagonal", "guest": "Ag", "defect": "interstitial Ag", "charge": 1, "unpaired_electrons": 0, "choice_of_charge": "A rough first look in r²SCAN tried the charges +2, +1 and 0, and set aside +2, for which it had no lowest form that held its carriers. This one was taken as the lowest of the rest over part of the gap. It needn't be the stable one at a given Fermi level.", "definition": "The highest point of the lowest path that was found on which the guest can travel without end in at least one direction, counted from the defect's lowest form (a form is a relaxed local minimum), at a fixed charge and spin. As for diffusion in equilibrium, the path needn't pass through that form, though a guest that starts there has to get out of it first. The guest may take a host atom's site while that atom stays beside it (within 3.3 Å for the lowest form, unless the path has a lower one, and about 4.7 Å on the way, or 0.3 Å more in the larger cell). It leaves out the energy to form the defect, and any trapping at others.", "method": "Plane-wave PAW DFT in our DFT code, on the host's measured lattice (Wyckoff, Crystal Structures, volume 1, 1963), with the supercell fixed and all atoms free, but for one far atom in each layer, whose two coordinates along the layer were fixed to keep the layers in register. Forms were relaxed from many starts and joined by climbing-image elastic bands, in r²SCAN at 420 eV, in 128 sites with one mean-value k-point. The search then went on from its low forms and hops in 432 sites with the Γ point. In all it took 50 relaxations and 40 bands in r²SCAN. r²SCAN's barrier is from single points on the deciding structures, at 520 eV with one mean-value k-point. HSE06's adds to each of those the change from r²SCAN to HSE06 in the 128-site cell, where both relaxed the forms and the bands. HSE06 had no search of its own. The barrier has no spin polarisation. Single points at 420 eV, with the searches' k-points, then tested the lowest form and the highest saddle against r²SCAN's triplet and, if that lay under 2.5 eV above, against a start with opposite spins. Warnings about magnetism can come from those. A charged cell has a uniform background, and no correction, which would nearly cancel in a barrier. There is no zero-point, thermal, spin–orbit or added dispersion term.", "known_errors": "Against measured barriers of interstitials, r²SCAN missed 13 in covalent semiconductors, mostly silicon, by 0.11 eV on average (at worst 0.75 too low); 5 of H, Li and He in TiO₂, SnO₂ and In₂O₃ by 0.42 eV on average (at worst 1.15 too low); and 10 loosely measured ones, most in nitrides, by 0.43 eV on average (at worst 1.15 too low). HSE06 did about as well. None was of a halogen or in HfO₂, ZrO₂ or Al₂O₃, and a measured barrier can include trapping or be along a harder direction. The search can miss a lower form or path. A second one, with other random starts and twice the effort, moved 3 of 97 barriers by over 0.1 eV. VASP, on the same structures, came within 0.02 eV of 18 r²SCAN barriers of closed-shell defects in hosts with a gap, on average, and 0.11 at worst.", "migration_barrier_eV": {"r2SCAN": 0.02, "HSE06": 0.04}, "r2SCAN_barrier_is_for_travel": "within the (0 0 1) plane", "directions": {"about": "These are r²SCAN's as relaxed, and those by extent count from form A. Directions and planes are in the conventional cell, and stand for their equivalents, which together may span more dimensions than one path does. All but the lowest had a lighter search, and so are upper bounds.", "r2SCAN_barriers_by_extent_of_travel_eV": {"within the (0 0 1) plane": 0.02}}, "path": {"about": "Structures and energies here are r²SCAN's as relaxed, before the final single points, and energies count from form A. A letter stands for all of a form's copies by symmetry, and a hop may be taken either way. Up to five of the lowest forms are listed, with those on the path. Other atoms than those named may lie well off their sites.", "forms": {"A": {"r2SCAN_energy_eV": 0.0, "is": "Ag between the sites. Nearest to the guest are 3 N at 2.27 to 2.44 Å, 3 B at 2.30 to 2.46 Å, 2 N at 2.70 to 2.74 Å and 2 B at 2.70 to 2.74 Å."}}, "hops": [{"hop": 1, "between": ["A", "A"], "largest_moves": "Ag by 1.5 Å", "r2SCAN_energies_along_it_eV": [0.0, 0.01, 0.02, 0.01, 0.0, 0.0], "is_the_highest": true}], "a_sequence_of_hops_that_repeats": [1], "at_the_highest_saddle": "Nearest to the guest are 1 N at 2.17 Å, 1 B at 2.20 Å, 3 N at 2.39 to 2.59 Å and 3 B at 2.46 to 2.61 Å."}, "r2SCAN_as_relaxed_by_sites_in_the_supercell_eV": {"128": 0.02, "432": 0.02, "128, for the larger cell's form and saddle": 0.02}, "structures": {"about": "The cells are the host's measured ones. The atoms are those within 4.5 Å of the guest, in Å from it, as r²SCAN relaxed them. The saddle needn't lie beside the lowest form.", "space_group": "P6_3/mmc (194)", "conventional_cell_ang": [[2.504, 0.0, 0.0], [-1.252, 2.169, 0.0], [0.0, 0.0, 6.661]], "supercell_ang": [[15.024, 0.0, 0.0], [-7.512, 13.011, 0.0], [0.0, 0.0, 19.983]], "lowest_form": ["Ag 0.00 0.00 0.00", "N -0.71 -0.47 2.10", "B -0.73 -0.49 -2.13", "N -0.71 0.98 -2.06", "B -0.72 1.00 2.08", "N 0.55 -1.20 -2.05", "B 0.56 -1.22 2.07", "N 0.55 1.71 2.01", "B 0.56 1.72 -2.00", "N 1.81 -0.47 2.00", "B 1.82 -0.47 -1.99", "N 1.80 0.98 -1.96", "B 1.82 0.99 1.99", "B -1.98 -1.20 1.95", "N -1.97 -1.20 -2.00", "B -1.98 1.71 -1.91", "N -1.96 1.71 1.94", "B 0.55 -2.66 -1.90", "N 0.55 -2.65 1.93", "N 0.55 3.15 -1.86", "B 0.55 3.16 1.87", "N -3.21 -0.47 1.86", "B -3.22 -0.47 -1.88", "N 3.05 -1.19 -1.85", "N -1.96 -2.64 1.85", "B 3.06 -1.20 1.86", "B -1.97 -2.65 -1.88", "N -3.21 0.97 -1.84", "B -3.22 0.98 1.86", "N -0.71 -3.36 -1.84", "B -0.71 -3.37 1.85", "B 3.06 1.70 -1.82", "N 3.05 1.70 1.84", "N -1.96 3.14 -1.80", "B -1.96 3.15 1.83", "N 1.80 -3.36 -1.80", "B 1.81 -3.37 1.82", "N -0.70 3.87 1.80", "B -0.71 3.87 -1.80", "N 3.05 -2.64 1.79", "B 3.05 -2.64 -1.79"], "highest_saddle": ["Ag 0.00 0.00 0.00", "N 0.19 0.11 2.16", "B 0.20 0.12 -2.19", "N -1.07 -0.61 -2.05", "B -1.10 -0.63 2.11", "N 1.45 -0.61 -2.05", "N 0.19 1.57 -2.05", "B 1.46 -0.63 2.06", "B 0.19 1.59 2.06", "B -1.07 -2.08 -1.93", "B -2.34 0.12 -1.93", "N -1.07 -2.07 1.99", "N -2.33 0.11 1.99", "B 1.45 -2.07 -1.93", "B -1.07 2.29 -1.93", "N 1.44 -2.06 1.96", "N -1.07 2.28 1.96", "B 2.71 0.12 -1.91", "B 1.45 2.29 -1.91", "N 2.69 0.11 1.94", "N 1.44 2.28 1.94", "N 0.19 -2.78 -1.88", "N -2.32 1.56 -1.88", "B 0.18 -2.79 1.94", "B -2.33 1.56 1.94", "N 2.69 1.56 -1.86", "B 2.70 1.56 1.90", "N -2.31 -2.78 -1.80", "N -3.57 -0.61 -1.80", "B -2.33 -2.79 1.86", "B -3.58 -0.62 1.86", "N 2.69 -2.78 -1.79", "N -1.06 3.73 -1.79", "B 2.69 -2.79 1.83", "B -1.07 3.73 1.83", "N 3.94 -0.61 -1.78", "N 1.44 3.73 -1.78", "B 3.95 -0.62 1.82", "B 1.44 3.73 1.82", "B -3.57 -2.06 -1.76"]}, "warnings_in_any_run_including_those_set_aside": {"cutoff_below_recommended": "The cutoff of 420 eV is below the recommended 500 eV.", "lost_moment": "An atom or the cell lost its initial magnetic moment.", "changed_spin": "The magnetic moment of an atom or the cell changed by 0.1 Bohr magnetons between two SCF runs.", "barrier_in_doubt": "The path is highest at an end point, so it has no barrier, to the accuracy of force_tolerance.", "neb_end_point": "The first end point has a residual force of 0.0512 eV/Å, so the barrier from this end point is underestimated."}, "run_times": ["a first look at one charge, with several r²SCAN relaxations side by side, in our DFT code (129 atoms): 257 s on 16 vCPUs (AMD EPYC).", "a stretch of the search, which is many r²SCAN relaxations and elastic bands, in our DFT code, 2 runs (129 to 433 atoms): 3,805 to 4,709 s each on 16 vCPUs (AMD EPYC).", "r²SCAN single point, in our DFT code, 2 runs (129 atoms): 11 to 20 s each on 16 vCPUs (AMD EPYC).", "r²SCAN single point, at the higher cutoff and on the finer mesh, in our DFT code, 2 runs (433 atoms): 93 to 98 s each on 16 vCPUs (AMD EPYC).", "relaxations in r²SCAN and then in HSE06, in our DFT code (129 atoms): 81 s on 16 vCPUs (AMD EPYC).", "elastic bands in r²SCAN and then in HSE06, with their ends' relaxations, in our DFT code (129 atoms): 318 s on 16 vCPUs (AMD EPYC).", "HSE06 single point, in our DFT code (129 atoms): 48 s on 16 vCPUs (AMD EPYC).", "r²SCAN single points that test a closed shell against spin-polarised states, in our DFT code, 3 runs (129 to 433 atoms): 52 to 226 s each on 16 vCPUs (AMD EPYC)."]}